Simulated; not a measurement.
{"formula": "Na2CeUTe4", "space_group": "P2/m", "property": "relaxed structure and formation energy", "method": {"name": "r²SCAN+rVV10", "program": "dft", "known_error": "On compounds of Pa to Cm in our tests, with or without rVV10, it missed over 50 measured formation enthalpies by 0.07 to 0.08 eV per atom and 147 volumes by 2.2% on average. Its competing phases and elements may have used any of our builds. Put on one zero, their energies agreed within 0.13 meV per atom in nine of ten, but about one magnetic run in fifty ended in another state."}, "notes": ["A learned potential took the relaxation's first steps, and DFT finished it. No distortion of lower symmetry was looked for, except any that an order of spins or orbitals brings, so the crystal may be unstable against one.", "The values with spin–orbit coupling rest on a further run, with no atom moved and the spins started along c. All the others leave it out. With Pa to Cm we haven't tested the coupling's effect on the formation energy against measurement, and it can differ much between functionals and between programs.", "The hull is built from a list of measured and predicted phases of these elements, in the same method. Most of those were relaxed by a learned potential and then loosely by DFT, which in a few left the potential's cell as it was.", "In our tests the cohesive energies of Th to Cm missed by up to 1 eV per atom.", "A label such as Na1 counts that element's sites, in the structure's order.", "The formation energy is relative to bcc Na, fcc Ce, α-U and trigonal Te.", "Our list of phases has no other structure of this formula, so none was compared.", "r²SCAN leaves the 4f electron of trivalent Ce at the Fermi level, which can make an insulator a metal. A partly filled 4f shell has several states in r²SCAN, and a calculation can end in one that is up to 0.1 eV per atom above the lowest.", "A partly filled 5f shell has several states in r²SCAN, and a calculation can end in one that is up to 0.1 eV per atom above the lowest, with another gap and another ranking of the magnetic orders.", "The moments on uranium are the spins alone, without the orbital moment, which opposes the spin and is usually as large or larger. The real moments on uranium, and their order, may be quite different, or they may vanish.", "Uranium has no stable isotope, so this crystal is radioactive.", "Its gap is called direct or indirect in the zone of the magnetic cell, which is 4 times as large as the crystal's primitive cell and folds its bands.", "Beside the open 4f shell of trivalent Ce, Eu or Yb, the gap in r²SCAN+rVV10 usually opens at the 4f levels, and was 4 to 8 times too narrow in our tests on five oxides.", "With spin–orbit coupling a gap in r²SCAN+rVV10 is usually too narrow, so it needn't be nearer the real one than the gap without.", "r²SCAN+rVV10 can choose the wrong magnetic order, or give one to a crystal that really has none.", "The moment on Ce is the spin alone, without the orbital moment, which opposes the spin and is usually larger."], "caution": "Some of these results are doubtful; see the notes after them.", "structure": {"cell": {"a": 7.877, "b": 4.554, "c": 7.864, "beta": 109.48}, "sites": [["Na", "1a", 0, 0, 0], ["Na", "1e", 0.5, 0.5, 0], ["Ce", "1f", 0, 0.5, 0.5], ["U", "1g", 0.5, 0, 0.5], ["Te", "2m", 0.25, 0, 0.744], ["Te", "2n", 0.2539, 0.5, 0.2571]], "relaxed_in": "r²SCAN+rVV10", "before_relaxation": {"source": "a calculated one from the Alexandria database", "space_group": "P2/m", "cell": {"a": 7.792, "b": 4.491, "c": 8.005, "beta": 108.88}, "sites": [["Na", "1a", 0, 0, 0], ["Na", "1e", 0.5, 0.5, 0], ["Ce", "1f", 0, 0.5, 0.5], ["U", "1g", 0.5, 0, 0.5], ["Te", "2m", 0.2511, 0, 0.7395], ["Te", "2n", 0.2589, 0.5, 0.2633]]}}, "values": {"formation_energy_eV_per_atom": -1.363, "energy_above_hull_meV_per_atom": 0, "cohesive_energy_eV_per_atom": 4.19, "band_gap_eV": 0.55, "gap_is_direct": true, "least_direct_gap_eV": 0.55, "density_g_per_cm3": 5.84, "volume_Å3_per_atom": 33.24, "magnetic_order": "antiferromagnetic", "kind_of_order_is_decided_in_this_method": true, "net_moment_μB_per_formula_unit": 0.0, "formation_energy_with_spin_orbit_eV_per_atom": -1.342, "band_gap_with_spin_orbit_eV": 0.38, "dimensions_of_bonding": 3, "is_polar": false, "nearest_neighbours_Å": {"U–Te": 3.17, "Ce–Te": 3.19, "Na–Te": 3.23}, "neighbours": {"Na1": "6 Te at 3.25 Å [NaTe₆ octahedron]", "Na2": "6 Te (2 at 3.23 and 4 at 3.24 Å) [NaTe₆ octahedron]", "Ce": "6 Te (2 at 3.19 and 4 at 3.20 Å) [CeTe₆ octahedron]", "U": "6 Te (2 at 3.17 and 4 at 3.18 Å) [UTe₆ octahedron]", "Te1": "1 U at 3.17 Å, 2 Ce at 3.20 Å and 3 Na (2 at 3.24 and 1 at 3.25 Å)", "Te2": "2 U at 3.18 Å, 1 Ce at 3.19 Å and 3 Na (1 at 3.23 and 2 at 3.25 Å)"}, "lowest_mixture_of_other_formulas": [{"formula": "NaCeTe2", "space_group": "Fd-3m", "share_of_atoms": 0.5, "formation_energy_eV_per_atom": -1.569, "structure_is_by_analogy": true}, {"formula": "NaUTe2", "space_group": "R-3m", "share_of_atoms": 0.5, "formation_energy_eV_per_atom": -1.156, "structure_is_from": "Alexandria"}], "energy_above_that_mixture_meV_per_atom": 0}, "notes_on_the_results": {"notes": ["Through its 6 Te, Na1 shares edges with 6 Na, 4 Ce and 2 U, and corners with 6 U. Through its 6 Te, Na2 shares edges with 6 Na, 2 Ce and 4 U, and corners with 6 Ce. Through its 6 Te, Ce shares edges with 6 Na, 2 Ce and 4 U, and corners with 6 Na. Through its 6 Te, U shares edges with 6 Na, 4 Ce and 2 U, and corners with 6 Na.", "Spin–orbit coupling changes the gap by at most a third, and on average narrows the direct gaps by under a third of the least one, so the bands are taken not to be inverted by it. Its band edges weren't searched for again with spin–orbit coupling, so its gap with that may be too wide."]}, "run_times": {"relaxation_and_ground_state": ["The learned potential PET-OMat, first guess at the structure, which DFT may not use (8 atoms): 9 s on 4 vCPUs (Intel Xeon).", "r²SCAN+rVV10 single point, 7 runs (8 atoms, spin-polarised): from 2.4 min (48 k-points, light settings) to 5.0 min (32 k-points) on 4 vCPUs (Intel Xeon), summing to 25 min.", "r²SCAN+rVV10 single point, 8 runs (spin-polarised): from 25 s (16 atoms, 24 k-points, light settings) to 19 min (16 atoms, 64 k-points) on 16 vCPUs, summing to 33 min.", "r²SCAN+rVV10 single point, 2 runs (16 atoms, spin-polarised): 16 min (216 k-points) and 24 min (192 k-points) on 32 vCPUs.", "r²SCAN+rVV10 relaxation, with its SCF unconverged, 3 runs (spin-polarised): from 4.3 min (16 atoms, 64 k-points) to 6.8 min (16 atoms, 40 k-points) on 16 vCPUs, summing to 16 min.", "r²SCAN+rVV10 relaxation, 2 runs (spin-polarised): 9.1 min (8 atoms, 144 k-points, 6 steps) and 18 min (16 atoms, 40 k-points, 4 steps) on 16 vCPUs.", "r²SCAN+rVV10 relaxation (16 atoms, 64 k-points, spin-polarised, 4 steps): 13 min on 32 vCPUs (Intel Xeon).", "r²SCAN+rVV10 single point (8 atoms, 48 k-points, light settings): 15 s on 4 vCPUs (Intel Xeon).", "r²SCAN+rVV10 single point, 2 runs (32 atoms, spin-polarised): 32 s (16 k-points, light settings) and 5.6 min (108 k-points) on 16 vCPUs (Intel Xeon).", "r²SCAN+rVV10 single point, with its SCF unconverged (16 atoms, 216 k-points, spin-polarised): 11 min on 16 vCPUs (Intel Xeon).", "r²SCAN+rVV10 single point with band energies, 3 runs (32 atoms, spin-polarised): from 54 s (18 k-points, bands at 12 k-points) to 6.3 min (108 k-points, bands at 88 k-points) on 16 vCPUs, summing to 13 min.", "r²SCAN+rVV10+SOC single point with band energies (32 atoms, 18 k-points, bands at 12 k-points): 6.0 min on 16 vCPUs (Intel Xeon).", "Together these used 60 vCPU-hours."]}}